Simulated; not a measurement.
{"formula": "WOF4", "space_group": "I4", "property": "spin–orbit splittings at the band edges", "method": {"name": "r²SCAN with spin–orbit coupling", "program": "dft", "known_error": "In our tests on 11 semiconductors with no atom heavier than tellurium, r²SCAN's split-off energies were typically 5% under the measured ones (in Carrier and Wei, arXiv:cond-mat/0403409), while its gaps are usually too narrow, and its spin splittings have had only one test against measurement (Sakano et al., arXiv:1205.3005)."}, "notes": ["The bands, and so the gap, were made self-consistent with spin–orbit coupling, with no atom moved.", "Coordinates of k are in the reciprocal axes of the conventional cell.", "The remaining notes are on the crystal's structure and ground state.", "In a wide-gap oxide of Ti, V, Nb, Ta, Mo or W, the gap in r²SCAN+rVV10 is typically 0 to 15% below the measured edge of absorption, by our tests.", "With spin–orbit coupling a gap in r²SCAN+rVV10 is usually too narrow, so it needn't be nearer the real one than the gap without."], "structure": {"cell": {"a": 6.317, "c": 3.955}, "sites": [["W", "2a", 0, 0, 0], ["O", "2a", 0, 0, 0.4346], ["F", "8c", 0.0857, 0.2746, 0.9186]], "relaxed_in": "r²SCAN+rVV10", "starting_structure": "a calculated one from the Materials Project"}, "values": {"r²SCAN_gap_without_the_coupling_eV": 5.0, "r²SCAN_gap_with_the_coupling_eV": 4.88, "valence_top_at": "near k = (0.01, 0.01, 0.53)", "conduction_bottom_at": "near k = (0.03, 0.92, 0)", "valence_spin_splitting_meV": 27, "conduction_spin_splitting_meV": 25, "conduction_spin_splitting_coefficient_α_eV_Å": 0.14}, "ground_state": {"method": "r²SCAN+rVV10", "program": "dft", "energy_above_hull_meV_per_atom": 0, "magnetic_order": "none"}, "notes_on_the_results": {"notes": ["Without the coupling, the conduction edge at the zone-boundary point k = (1, 0, 0) has three levels within 317 meV. With it, the second pair of levels there lies 239 meV higher than the first, and the third 675 meV higher. The closest fit to one threefold level has a split-off energy of 504 meV, with the reverse of the coupling's sign in p orbitals. That doesn't count as a value, since levels so far apart may be unrelated, and fit by chance.", "Without the coupling, the valence edge isn't a threefold level that lies clear of the other bands, so it gets no split-off energy.", "Spins at the valence edge: the band's two branches lie 27 meV apart, with their spins along [0 0 1]. The edge is a valley away from the k-points at which time reversal makes them meet, so it has no linear coefficient.", "Spins at the conduction edge: the band's two branches lie 25 meV apart. The edge lies 0.087 Å⁻¹ from the zone-boundary point k = (1, 0, 0), where time reversal makes them meet, and 6.6 meV lower than the band there. Near that point they part by 2αk, with a linear coefficient α of 0.14 eV Å across [0 0 1] and next to nothing along it. The spins point towards the point or away from it, in a radial pattern. Their component along any one axis makes up at most 50% of their squared length, with each direction of k weighted by its splitting squared. By the same measure, Rashba's pattern makes up 2%."]}, "run_times": {"this_property": ["r²SCAN single point, 2 runs (6 atoms): 5 s (108 k-points) and 9 s (500 k-points) on 4 vCPUs (AMD EPYC).", "r²SCAN single point with band energies, 3 runs (6 atoms, 108 k-points): from 6 s (bands at 59 k-points) to 10 s (bands at 113 k-points) on 4 vCPUs (AMD EPYC), summing to 22 s.", "r²SCAN+SOC single point with band energies (6 atoms, 108 k-points, with a search for the band edges over many further k-points): 7 s on 16 vCPUs (AMD EPYC).", "Together these used 4.3 vCPU-minutes."]}}